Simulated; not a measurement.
{"formula": "S2I2O11", "space_group": "P2_1/c", "property": "point defect", "of": {"defect": "O vacancy", "site": ["O", "4e", 0.0781, 0.6669, 0.6832]}, "method": {"name": "HSE06 supercell at one k-point, with the atoms held where r²SCAN+rVV10 left them after a search in PBEsol, and corrected for its size", "program": "VASP 6.6.1, with our DFT code for the band gap and the permittivities, and pydefect 0.10.1 for the correction", "known_error": "Seven anion vacancies' levels were 0.5 eV from measured ones on average."}, "notes": ["Only the nearest neighbours are listed, so longer bonds may be left out.", "The remaining notes are on the crystal's structure and ground state.", "The gap in r²SCAN+rVV10 is typically 20 to 30% too narrow, by our tests."], "caution": "Some of these results are doubtful; see the notes after them.", "values": {"host_band_gap_eV": 4.33, "stable_charges": [2, 0], "further_charges_may_be_stable": true, "transition_levels": [{"charges": "+2/0", "above_valence_band_eV": 1.45, "below_conduction_band_eV": 2.88}]}, "structure": {"cell": {"a": 9.13, "b": 10.251, "c": 8.742, "beta": 94.48}, "sites": [["S", "4e", 0.1884, 0.1471, 0.2199], ["S", "4e", 0.3051, 0.0948, 0.7215], ["I", "4e", 0.111, 0.6686, 0.8827], ["I", "4e", 0.4187, 0.7149, 0.3822], ["O", "4e", 0.0781, 0.6669, 0.6832], ["O", "4e", 0.0838, 0.1984, 0.096], ["O", "4e", 0.1185, 0.0812, 0.3407], ["O", "4e", 0.1759, 0.027, 0.662], ["O", "4e", 0.2086, 0.6648, 0.4011], ["O", "4e", 0.2525, 0.2227, 0.8121], ["O", "4e", 0.3103, 0.0846, 0.1575], ["O", "4e", 0.3243, 0.6181, 0.8933], ["O", "4e", 0.3878, 0.1464, 0.5947], ["O", "4e", 0.3979, 0.0325, 0.8418], ["O", "4e", 0.4181, 0.7102, 0.1812]], "relaxed_in": "r²SCAN+rVV10", "starting_structure": "a calculated one from the Materials Project"}, "ground_state": {"method": "r²SCAN+rVV10", "program": "our DFT code", "energy_above_hull_meV_per_atom": 0, "magnetic_order": "none"}, "notes_on_the_results": {"notes": ["Charges from +2 to 0 were calculated, in a supercell of 120 atoms whose images lie 12.1 Å apart. There, at one mean-value k-point, away from Γ, VASP relaxed eight defect structures with PBEsol, and then, with r²SCAN+rVV10, the best at each charge that the defect held. A relaxation stops, often at its first step in the second functional, once it is predicted to gain under 4 meV more in the first or 8 meV in the second, and that gain is counted. One that runs out of steps may have up to 50 meV left. The size correction (after Kumagai and Oba) uses a static permittivity of 4.0 to 19.0 by axis. Of three sites it is on the one that is lowest at a charge of +2, by 0.54 and 0.56 eV in PBEsol. Its other charges were started only there, and on another site its levels may differ. Of the eleven sites that O has, only three were calculated.", "VASP then ran HSE06 on three of the defect's structures and on the perfect cell, with the atoms held. Those are the states that were stable in r²SCAN or might become so, and the hybrid hasn't tested any other charge. The valence-band top is the perfect cell's highest level, moved by r²SCAN's step from its k-point to the true top, and the gap of 4.3 eV is HSE06's by our DFT code. These values leave out spin–orbit coupling, which narrows the ground state's gap by 0.06 eV.", "As the Fermi level rises through the gap, the defect's charge goes from +2 to 0. (+2/0) lies 1.45 eV above the valence-band top and 2.88 eV below the conduction-band bottom. It takes more than one electron at once (negative U), and there the charge +1 lies 0.18 eV higher. No negative state was found to be stable in the gap.", "Counting from the valence-band top, the study from r²SCAN+rVV10's energies, in the same gap, has (+2/0) at 1.54 eV.", "At a charge of +2, one I atom nearby moves 1.5 Å away from the site, and then has 4 O at 1.84 to 2.21 Å. At a charge of 0, its nearest I (at first 1.75 Å away) moves about 0.05 Å inwards.", "At a charge of 0, HSE06 leaves a force of 0.8 eV/Å, net of any in the perfect cell, on an atom, so that state might gain up to some tenths of an eV by relaxing.", "No run was made at a negative charge, since the search stops where PBEsol shows no level of the defect's own for more electrons, so such a state isn't ruled out.", "HSE06 often makes so wide a gap too narrow, by a few tenths of an eV or, in the widest, by over 2 eV, so levels may lie further from one edge or both than is given, and one just inside the true gap may be missed."]}, "run_times": {"this_property": ["Our DFT code, r²SCAN single point, 2 runs (60 atoms): 17 s (16 k-points) and 23 s (54 k-points) on 16 vCPUs (AMD EPYC).", "Our DFT code, r²SCAN single point with band energies (60 atoms, 16 k-points, bands at 60 k-points): 52 s on 16 vCPUs (AMD EPYC).", "Our DFT code, r²SCAN single point with band energies (60 atoms, 16 k-points, bands at 15 k-points): 1.8 min on 4 vCPUs (Intel Xeon Platinum 8259CL).", "Our DFT code, HSE06 single point with band energies (60 atoms, 8 k-points, bands at 2 k-points): 4.2 min on 32 vCPUs (Intel Xeon).", "Our DFT code, r²SCAN single point with band energies (60 atoms, 36 k-points, bands at 4 k-points): 46 s on 16 vCPUs (Intel Xeon).", "Our DFT code, r²SCAN DFPT Γ-point phonons, permittivity and Born charges with their ground state (60 atoms, 16 k-points, further k-points of its own for the field's response): 11 s on one H100 GPU.", "pydefect, finite-size charge corrections, 10 runs: 2 to 4 s each on 4 vCPUs (AMD EPYC), summing to 28 s.", "Its runs, timed or not, include those on the perfect crystal, and the semilocal search for the defect's structures."]}}